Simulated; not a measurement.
{"formula": "PrPd2Ge", "space_group": "Pnma", "property": "Bader charges", "method": {"name": "r²SCAN, with Bader's analysis of the density", "program": "our DFT code", "known_error": "In our tests on ten compounds of lanthanides with 4f in the core, our DFT code's charge on the lanthanide was 0.03 to 0.08 e higher than VASP's, and no other element's differed by more."}, "notes": ["A Bader charge is not an oxidation state: in a salt it's usually smaller, and in an alloy it also counts how the atoms share the space.", "Our own script averages the atoms' charges, and gives any maximum of the density on a bond between two like atoms of a non-metal or metalloid to those atoms.", "Electrons between the atoms, as in an electride, count as an atom's unless the density has a maximum there.", "The remaining notes are on the crystal's structure and ground state.", "Pr is calculated as trivalent, with its 4f electrons held in the core, so their moment and levels are left out. Its PAW file is pslibrary's, regenerated with an added f projector that was set by agreement with VASP."], "values": {"mean_charges_e": {"Pr": 1.59, "Pd": -0.7, "Ge": -0.19}, "mean_basin_volumes_Å3": {"Pr": 19.9, "Pd": 20.4, "Ge": 17.2}}, "structure": {"cell": {"a": 7.683, "b": 7.02, "c": 5.77}, "sites": [["Pr", "4c", 0.033, 0.25, 0.15], ["Pd", "8d", 0.1761, 0.0526, 0.5891], ["Ge", "4c", 0.3763, 0.25, 0.8482]], "relaxed_in": "r²SCAN", "starting_structure": "a calculated one from the Materials Project"}, "ground_state": {"method": "r²SCAN", "program": "our DFT code", "energy_above_hull_meV_per_atom": 0, "magnetic_order_without_4f_moments": "none"}, "run_times": {"this_property": ["Our DFT code, r²SCAN single point with Bader charges (16 atoms, 300 k-points): 25 s on 16 vCPUs (AMD EPYC)."]}}